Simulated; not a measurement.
{"formula": "Bi2Si3O9", "space_group": "P6_3/m", "property": "core-level binding energy in X-ray photoemission", "of": {"line": "Si 2p3/2"}, "method": {"name": "HSE06 without the valence electrons' spin–orbit coupling, with a core electron taken out of one atom in a supercell of 84 atoms, and the valence electrons relaxed (ΔSCF)", "program": "dft", "known_error": "In our tests without moments, this calculation in HSE06 missed 25 measured lines of B to Ti by 0.45 eV on average, mostly on the low side."}, "notes": ["The hole leaves the supercell charged. The DFT code adds 0.58 eV for its periodic images, with the electrons' permittivity of 3.3 to 3.5 that it gives in r²SCAN.", "Counted from the valence band's top, an energy tells as much of that top as of the atom's charge, and a spectrum that is counted from the Fermi level would lie higher.", "The energies are the calculation's own, with no measured line to set their scale. In the supercell, the DFT code's search for a lower state of the electrons was off. Satellites, vibrations and surfaces are left out.", "The remaining notes are on the crystal's structure and ground state.", "With spin–orbit coupling a gap in r²SCAN is usually too narrow, so it needn't be nearer the real one than the gap without."], "structure": {"cell": {"a": 6.844, "c": 9.51}, "sites": [["Bi", "4f", "1/3", "2/3", 0.0252], ["Si", "6h", 0.2793, 0.0653, 0.25], ["O", "6h", 0.0565, 0.8102, 0.25], ["O", "12i", 0.0787, 0.6632, 0.6086]], "relaxed_in": "r²SCAN", "starting_structure": "a calculated one from the Materials Project"}, "values": {"binding_energy_from_the_valence_band_top_eV": 99.17, "counted_from": "the valence band's top"}, "ground_state": {"method": "r²SCAN", "program": "dft", "energy_above_hull_meV_per_atom": 3, "magnetic_order": "none"}, "notes_on_the_results": {"notes": ["The same calculation in plain r²SCAN gives 101.50 eV. Part of that difference is the core's own, and alike in all of the element's crystals.", "The remaining notes are on the crystal's structure and ground state.", "Without spin–orbit coupling, a wide gap in r²SCAN of an oxide of Bi is typically within about 10% of the measured edge of absorption."]}, "run_times": {"this_property": ["HSE06 single point (28 atoms, 24 k-points): 21 s on 16 vCPUs (AMD EPYC).", "r²SCAN DFPT permittivity and Born charges with their ground state (28 atoms, 48 k-points, 48-point k-mesh for the density and further k-points of its own for the field's response): 13 s on 16 vCPUs (AMD EPYC).", "pydefect, image-charge correction: 1 s on 4 vCPUs (AMD EPYC).", "HSE06 ΔSCF core-level binding energy from a ground state and a spin-polarised core-hole run (84 atoms, 2×2×2 k-mesh): 33 min on 32 vCPUs (Intel Xeon).", "r²SCAN single point (28 atoms, 24 k-points): 10 s on 4 vCPUs (AMD EPYC).", "r²SCAN ΔSCF core-level binding energy from a ground state and a spin-polarised core-hole run (84 atoms, 2×2×2 k-mesh): 97 s on 16 vCPUs (AMD EPYC).", "Together these used 18 vCPU-hours."]}}